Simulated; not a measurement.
{"material": "amorphous SiO₂/largely crystalline HfO₂ with an oxide layer of 50% Ca and 50% Na", "family": "dipole layers between amorphous silica and largely crystalline hafnia", "design": {"dopant": "Na", "codopant": "Ca", "share": 50}, "added_cations_1e14_per_cm2": {"Ca": 3.63, "Na": 3.63}, "method": "Learned potentials made this structure. NEP89 quenched the two films, and PET-MAD relaxed them, and then, with every mass set to 25 u, melted the middle of the stack at 5000 K, held it at 3200 K for 4.5 ps, cooled it to 1400 K in 9 ps and then to 100 K, and relaxed it. r²SCAN at 500 eV (PAW, Γ point, dipole correction) then relaxed it for up to 12 steps, towards 0.12 eV/Å. Atoms tagged 0 stayed where the potentials put them, and those tagged 2 moved as one body. The undoped stacks' and crystalline oxides' values were calculated beforehand in the DFT code, with the same PAW files. A threshold shift is the vacuum step of a blank, which is the same stack with a layer of HfO₂, less this stack's.", "check_against_measurements": "This method missed its check: for six elements, differences between mean shifts were 0.32 V off, where 0.25 was allowed and predicting no change gives 0.44. That supports a large change's direction, and not its size. The other quantities are unchecked. No measured shift was compared for Ca. No measured shift was compared for Na.", "limits": "There is no silicon channel, gate metal or fixed charge, and the layer was put at the interface by hand. The potentials have no explicit long-range electrostatics. PET-MAD's energies favour large dipoles more than r²SCAN's do, so it probably exaggerates differences between layers. The slab's free faces can set its gap. The melt's height is fixed by an assumed volume for each oxide, which the added thickness mostly repeats.", "note": "This is one small glass. Its step scatters from glass to glass by 0.6 to 1.2 V, depending on the layer, so only the mean of many is a prediction. A state's shares are as the DFT code divides it among the atoms, and another division would give other shares.", "zero_of_the_shifts": "The blank only adds HfO₂ to HfO₂, which should shift nothing, yet its vacuum step lies 0.26 ± 0.05 V from that of the stack with no layer, for an unknown cause. So the zero of these shifts is unsure by about that much, and those from the blank were mostly more negative than the measured ones.", "threshold_shift_of_all_cells_V": {"mean": -1.185, "standard_error": 0.087, "cells": 128, "mean_from_the_stack_with_no_layer": -0.92}, "r2SCAN": {"vacuum_step_hafnia_less_silica_eV": -1.509, "slab_gap_eV": 3.719, "highest_filled_state_shares": {"O": 0.94, "Si": 0.03, "Hf": 0.01, "Ca": 0.01, "Na": 0.01}, "lowest_empty_state_shares": {"O": 0.4, "Si": 0.0, "Hf": 0.6, "Ca": 0.0, "Na": 0.0}, "threshold_shift_V": 0.713, "largest_force_left_eV_per_angstrom": 0.091, "dopants": {"Ca": {"effective_coordination_number": 4.43, "oxygen_bond_angstrom": 2.289, "share_of_its_oxygens_on_Si": 0.53, "share_of_its_oxygens_on_Hf": 0.53}, "Na": {"effective_coordination_number": 4.57, "oxygen_bond_angstrom": 2.369, "share_of_its_oxygens_on_Si": 0.71, "share_of_its_oxygens_on_Hf": 0.47}}, "Si_O_Si_bridges": 41, "oxygens_on_one_Si": 13, "O_O_bonds": 0}, "structure_from_the_learned_potentials": {"cell_angstrom": [10.5, 10.5, 28.0], "elements": "O Si O O Si O O O Si O O O Si Si O O Si O O Si Si Si O O O O O O O Si Si O O Si O Si Si O Si O O O O O O O Si O O Si O Si O Si O Si O O O Si O O O Si O O Si Si O O O O O O Hf O O Hf O Hf O Hf O O Hf O O O O O O Hf O O Hf Hf O O Hf O Hf O O O O O O Hf Hf Hf O Hf O Hf Hf O Hf O O O O Hf O O O Hf Hf O O Hf O O O Hf O O Hf O O O Hf O O O Ca O Na O Na Ca Na Ca O O O Na O Ca", "tags": "11101001111001111000000001101101110011010000100011111010011010010000101122212222121121212211212111112211211111222112112211221221122212111222122111111111111111", "positions_angstrom": [[9.623, 9.951, 13.71], [0.103, 0.664, 14.074], [5.901, 6.07, 8.973], [5.727, 4.44, 7.141], [5.622, 3.253, 14.999], [9.86, 3.636, 5.741], [4.069, 10.345, 7.48], [7.455, 7.706, 10.098], [0.977, 2.153, 11.622], [6.885, 3.86, 9.52], [6.384, 4.407, 14.315], [3.89, 1.062, 5.137], [5.192, 7.603, 5.925], [6.077, 0.906, 10.626], [0.535, 5.15, 9.733], [3.167, 5.896, 9.13], [1.537, 6.314, 9.17], [2.062, 2.992, 5.49], [9.553, 6.292, 5.899], [6.739, 4.906, 8.299], [4.602, 10.347, 5.935], [10.162, 10.208, 6.367], [0.714, 2.523, 7.678], [4.682, 3.587, 5.053], [3.867, 2.398, 7.396], [10.355, 5.917, 12.228], [2.438, 1.697, 12.036], [0.279, 1.008, 5.57], [8.884, 2.262, 8.919], [8.504, 8.644, 9.239], [3.622, 2.554, 5.776], [1.543, 7.522, 10.208], [2.865, 9.66, 11.648], [6.088, 8.24, 10.79], [6.201, 0.14, 6.102], [4.479, 6.776, 8.769], [10.451, 4.744, 11.171], [0.527, 1.571, 10.168], [4.22, 1.172, 8.422], [3.202, 0.962, 9.651], [7.399, 4.626, 5.165], [4.439, 8.884, 5.227], [8.222, 4.952, 7.612], [5.248, 6.187, 5.131], [5.69, 1.286, 9.098], [1.017, 6.368, 7.607], [5.783, 4.693, 5.548], [9.318, 7.638, 8.235], [8.9, 7.245, 13.79], [10.328, 6.575, 13.752], [5.165, 5.64, 17.396], [3.343, 0.621, 11.261], [10.427, 1.596, 12.714], [8.778, 4.847, 6.066], [6.453, 9.859, 10.862], [7.301, 9.563, 6.605], [8.658, 9.953, 5.826], [1.058, 3.741, 11.784], [1.164, 7.619, 13.556], [10.303, 7.266, 6.991], [4.854, 1.133, 11.648], [10.142, 0.188, 7.921], [4.367, 7.405, 7.296], [8.084, 2.987, 10.113], [7.586, 9.566, 8.208], [0.325, 8.695, 6.337], [10.347, 1.604, 8.689], [0.586, 2.57, 6.062], [0.096, 5.534, 15.004], [6.732, 8.081, 6.202], [9.383, 9.444, 10.286], [4.704, 8.015, 9.841], [8.721, 9.459, 20.932], [5.222, 6.736, 21.132], [1.722, 8.21, 22.517], [3.114, 7.64, 15.793], [3.464, 1.814, 22.941], [10.468, 0.374, 21.411], [5.215, 4.206, 20.935], [10.468, 5.622, 21.418], [1.6, 0.031, 14.247], [5.224, 8.209, 22.522], [3.626, 2.974, 18.582], [1.795, 5.188, 17.152], [6.97, 0.372, 21.418], [3.375, 5.427, 19.322], [6.968, 1.812, 22.946], [7.031, 0.222, 19.29], [10.472, 9.505, 22.884], [1.72, 6.735, 21.13], [10.211, 1.535, 15.362], [8.77, 3.95, 18.796], [1.718, 1.486, 21.125], [1.642, 10.228, 17.014], [8.716, 2.958, 22.522], [1.877, 9.314, 18.794], [3.423, 0.146, 19.297], [8.812, 2.502, 17.324], [8.566, 9.268, 18.839], [6.603, 2.109, 15.557], [1.716, 2.958, 22.519], [6.975, 9.505, 22.895], [4.108, 3.054, 15.347], [7.052, 5.318, 19.326], [3.471, 7.066, 22.941], [3.765, 8.246, 18.537], [6.656, 2.913, 18.527], [5.14, 4.216, 18.873], [10.488, 1.336, 17.425], [3.279, 6.6, 17.493], [10.468, 1.811, 22.942], [3.47, 5.622, 21.416], [8.721, 6.736, 21.13], [7.082, 1.341, 17.364], [1.728, 3.839, 18.739], [8.718, 1.489, 21.129], [7.11, 6.606, 17.514], [10.437, 5.248, 19.104], [3.474, 9.508, 22.893], [10.473, 7.063, 22.946], [10.47, 10.315, 19.13], [10.473, 6.319, 17.095], [5.227, 9.456, 20.936], [5.22, 1.485, 21.132], [9.017, 7.538, 18.035], [8.723, 8.209, 22.519], [6.969, 5.621, 21.42], [1.509, 2.556, 17.116], [8.656, 5.181, 17.131], [3.469, 0.372, 21.415], [6.959, 4.254, 22.896], [1.726, 9.457, 20.932], [10.496, 8.044, 15.994], [5.216, 2.96, 22.521], [6.702, 8.23, 18.713], [0.001, 2.679, 19.104], [5.199, 9.603, 18.825], [8.71, 4.208, 20.938], [6.973, 7.062, 22.947], [1.716, 4.207, 20.936], [1.617, 8.781, 15.246], [10.461, 4.254, 22.892], [3.465, 4.257, 22.893], [5.364, 0.238, 17.21], [0.522, 8.928, 11.631], [7.37, 1.821, 11.034], [8.476, 0.091, 11.96], [9.061, 3.9, 11.019], [6.746, 6.525, 13.754], [3.333, 7.55, 11.772], [1.857, 3.9, 15.18], [3.417, 1.426, 16.887], [8.58, 10.391, 17.158], [1.396, 7.498, 18.162], [5.598, 7.636, 12.168], [8.709, 3.728, 15.208], [6.858, 7.479, 15.876], [8.482, 8.827, 15.245]]}, "structure_after_r2SCAN": {"cell_angstrom": [10.5, 10.5, 28.0], "elements": "O Si O O Si O O O Si O O O Si Si O O Si O O Si Si Si O O O O O O O Si Si O O Si O Si Si O Si O O O O O O O Si O O Si O Si O Si O Si O O O Si O O O Si O O Si Si O O O O O O Hf O O Hf O Hf O Hf O O Hf O O O O O O Hf O O Hf Hf O O Hf O Hf O O O O O O Hf Hf Hf O Hf O Hf Hf O Hf O O O O Hf O O O Hf Hf O O Hf O O O Hf O O Hf O O O Hf O O O Ca O Na O Na Ca Na Ca O O O Na O Ca", "tags": "11101001111001111000000001101101110011010000100011111010011010010000101122212222121121212211212111112211211111222112112211221221122212111222122111111111111111", "positions_angstrom": [[9.524, 9.893, 13.716], [-0.044, 0.646, 14.064], [5.907, 6.077, 8.97], [5.727, 4.44, 7.141], [5.318, 3.126, 14.873], [9.86, 3.636, 5.741], [4.069, 10.345, 7.48], [7.447, 7.71, 10.096], [0.933, 2.14, 11.637], [6.861, 3.842, 9.503], [6.068, 4.264, 14.146], [3.89, 1.062, 5.137], [5.192, 7.603, 5.925], [6.047, 0.899, 10.637], [0.587, 5.083, 9.738], [3.177, 5.878, 9.116], [1.546, 6.276, 9.164], [2.062, 2.992, 5.49], [9.553, 6.292, 5.899], [6.739, 4.906, 8.299], [4.602, 10.347, 5.935], [10.162, 10.208, 6.367], [0.714, 2.523, 7.678], [4.682, 3.587, 5.053], [3.867, 2.398, 7.396], [10.22, 5.926, 12.153], [2.408, 1.714, 12.04], [0.279, 1.008, 5.57], [8.864, 2.227, 8.902], [8.495, 8.642, 9.23], [3.622, 2.554, 5.776], [1.54, 7.48, 10.208], [2.804, 9.675, 11.625], [6.081, 8.239, 10.785], [6.201, 0.14, 6.102], [4.479, 6.776, 8.769], [10.413, 4.722, 11.153], [0.53, 1.594, 10.16], [4.22, 1.172, 8.422], [3.186, 0.979, 9.644], [7.399, 4.626, 5.165], [4.439, 8.884, 5.227], [8.222, 4.952, 7.612], [5.248, 6.187, 5.131], [5.682, 1.275, 9.106], [1.017, 6.368, 7.607], [5.783, 4.693, 5.548], [9.318, 7.638, 8.235], [8.653, 7.216, 13.66], [10.091, 6.566, 13.677], [4.83, 5.607, 17.334], [3.301, 0.633, 11.25], [10.355, 1.515, 12.659], [8.778, 4.847, 6.066], [6.435, 9.856, 10.875], [7.301, 9.563, 6.605], [8.658, 9.953, 5.826], [0.963, 3.725, 11.874], [0.914, 7.62, 13.537], [10.303, 7.266, 6.991], [4.818, 1.12, 11.654], [10.142, 0.188, 7.921], [4.367, 7.405, 7.296], [8.053, 2.955, 10.087], [7.586, 9.566, 8.208], [0.325, 8.695, 6.337], [10.347, 1.604, 8.689], [0.586, 2.57, 6.062], [-0.189, 5.509, 14.923], [6.732, 8.081, 6.202], [9.37, 9.455, 10.27], [4.7, 8.023, 9.829], [8.373, 9.376, 20.86], [4.874, 6.654, 21.059], [1.374, 8.128, 22.445], [2.784, 7.613, 15.764], [3.116, 1.732, 22.868], [10.12, 0.291, 21.338], [4.867, 4.124, 20.862], [10.12, 5.54, 21.345], [1.464, 0.055, 14.293], [4.876, 8.127, 22.449], [3.296, 2.924, 18.49], [1.465, 5.131, 17.08], [6.622, 0.29, 21.346], [3.033, 5.36, 19.254], [6.62, 1.729, 22.874], [6.689, 0.166, 19.21], [10.124, 9.423, 22.812], [1.372, 6.653, 21.057], [9.955, 1.536, 15.299], [8.433, 3.888, 18.717], [1.37, 1.404, 21.053], [1.277, 10.169, 16.983], [8.368, 2.876, 22.45], [1.54, 9.242, 18.744], [3.079, 0.087, 19.226], [8.472, 2.421, 17.267], [8.222, 9.202, 18.754], [6.304, 1.992, 15.441], [1.368, 2.876, 22.446], [6.627, 9.423, 22.822], [3.805, 2.96, 15.247], [6.713, 5.243, 19.25], [3.123, 6.984, 22.868], [3.422, 8.189, 18.479], [6.292, 2.848, 18.413], [4.803, 4.16, 18.796], [10.161, 1.279, 17.382], [2.943, 6.541, 17.437], [10.12, 1.729, 22.87], [3.122, 5.54, 21.344], [8.373, 6.654, 21.058], [6.743, 1.264, 17.277], [1.395, 3.784, 18.668], [8.37, 1.407, 21.056], [6.784, 6.541, 17.434], [10.097, 5.18, 19.036], [3.126, 9.426, 22.82], [10.125, 6.981, 22.873], [10.119, 10.257, 19.078], [10.141, 6.269, 17.022], [4.879, 9.374, 20.864], [4.872, 1.403, 21.06], [8.686, 7.459, 18.005], [8.375, 8.127, 22.446], [6.621, 5.539, 21.347], [1.183, 2.497, 17.068], [8.331, 5.105, 17.046], [3.121, 0.29, 21.343], [6.611, 4.172, 22.823], [1.378, 9.375, 20.859], [10.167, 7.99, 15.941], [4.868, 2.878, 22.448], [6.355, 8.186, 18.59], [-0.338, 2.617, 19.043], [4.852, 9.551, 18.752], [8.362, 4.126, 20.865], [6.625, 6.98, 22.874], [1.368, 4.125, 20.863], [1.298, 8.758, 15.224], [10.113, 4.172, 22.819], [3.117, 4.175, 22.82], [5.016, 0.172, 17.131], [0.498, 8.906, 11.584], [7.343, 1.812, 11.037], [8.437, 0.06, 11.936], [9.038, 3.871, 10.972], [6.566, 6.37, 13.692], [3.338, 7.575, 11.752], [1.541, 3.845, 15.112], [3.075, 1.358, 16.786], [8.247, 10.313, 17.067], [1.062, 7.43, 18.116], [5.565, 7.637, 12.153], [8.395, 3.639, 15.11], [6.608, 7.373, 15.772], [8.173, 8.781, 15.112]]}, "run_times": ["melt and quench of 2 cells with the learned potential PET-MAD, 64 runs (158 atoms): 2,185 to 5,118 s each on 4 vCPUs (AMD EPYC, Intel Xeon).", "r²SCAN relaxation, 128 runs (158 atoms): 114 to 1,376 s each on 16 vCPUs (AMD EPYC, Intel Xeon).", "HSE06 single point, 4 runs (158 atoms): 381 to 628 s each on 16 vCPUs (AMD EPYC)."]}